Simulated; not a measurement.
{"formula": "K3Sb", "space_group": "Fm-3m", "property": "point defect", "of": {"defect": "Sr on K's site", "site": ["K", "8c", 0.25, 0.25, 0.25]}, "method": {"name": "r²SCAN+rVV10 supercell at one k-point, searched from several starting structures in PBEsol, corrected for its size, and set against HSE06's band edges", "program": "VASP 6.6.1, with our DFT code for the band edges and the permittivity, and pydefect 0.10.1 for the correction"}, "notes": ["Charges from +1 to −1 were calculated, in a supercell of 48 atoms whose images lie 11.9 Å apart. There, at one mean-value k-point, away from Γ, VASP relaxed eleven defect structures with PBEsol, and then, with r²SCAN+rVV10, the best at each charge that the defect held. A relaxation stops, often at its first step in the second functional, once it is predicted to gain under 4 meV more in the first or 8 meV in the second, and that gain is counted. One that runs out of steps may have up to 50 meV left. The size correction (after Kumagai and Oba) uses a static permittivity of 14.3. Of two sites it is on the one that is lowest at a charge of +1, by 0.64 eV in PBEsol. Its other charges were started only there, and on another site its levels may differ.", "Only the nearest neighbours are listed, so longer bonds may be left out.", "The remaining notes are on the crystal's structure and ground state.", "The gap in r²SCAN+rVV10 is typically 20 to 30% too narrow, by our tests.", "With spin–orbit coupling a gap in r²SCAN+rVV10 is usually too narrow, so it needn't be nearer the real one than the gap without."], "caution": "Some of these results are doubtful; see the notes after them.", "structure": {"cell": {"a": 8.382}, "sites": [["K", "4a", 0, 0, 0], ["K", "8c", 0.25, 0.25, 0.25], ["Sb", "4b", 0.5, 0.5, 0.5]], "relaxed_in": "r²SCAN+rVV10", "starting_structure": "a measured one from the Crystallography Open Database"}, "values": {"host_band_gap_eV": 1.47, "stable_charges": [1, 0], "transition_levels": [{"charges": "+1/0", "above_valence_band_eV": 1.46, "below_conduction_band_eV": 0.01, "kind": "shallow donor"}], "formation_energy_with_fermi_level_at_valence_band_top_eV": {"+1": -0.96, "0": 0.49}, "formation_energy_with_fermi_level_in_mid_gap_eV": -0.23, "growth_for_these_energies": {"favours_the_defect": "most", "chemical_potentials_from_elements_at_0_K_eV": {"Sr": -0.77, "K": 0.0}, "in_equilibrium_with": ["elemental K", "solid KSrSb from our own calculations"]}}, "ground_state": {"method": "r²SCAN+rVV10", "program": "our DFT code", "energy_above_hull_meV_per_atom": 0, "magnetic_order": "none"}, "notes_on_the_results": {"notes": ["Aligned by the mean electrostatic potential, HSE06's valence-band top lies 0.19 eV below r²SCAN+rVV10's, and its conduction-band bottom 0.11 eV below r²SCAN+rVV10's, whose gap is 1.39 eV with the supercell's settings. These values leave out spin–orbit coupling, which narrows the ground state's gap by 0.13 eV. Unless it is said below, a deep level stays put while those edges move, so its depth changes by that edge's shift.", "The level (+1/0) is shallow: no deeper state of its electron was found by a search that began in PBEsol, and a hydrogen-like model with a calculated band mass of 0.18 free-electron masses binds it by roughly 0.012 eV.", "At a charge of +1, it has 4 Sb at 3.41 Å and 10 K at 3.70 to 4.27 Å, where K had 10 K at 3.63 to 4.19 Å and 4 Sb at 3.63 Å.", "At a charge of −1 the extra electrons spread widely from each of the search's usual starting structures that settled in PBEsol, whose conduction band lies too low. So four distorted starting structures were relaxed again at a k-point where that band lies 0.58 eV higher. None gave a settled structure with those electrons localised in the gap. A DX centre isn't ruled out.", "With the Fermi level less than 0.96 eV above the valence-band top its energy is below zero, so it would form until it had pushed the Fermi level back.", "Another form of this crystal is 1 meV per atom lower, so this one may be unstable to a distortion that this supercell can't hold."], "on_the_method": {"known_error": "Twenty donors' levels were 0.15 eV from measured ones on average, but the seven deeper than 0.1 eV were 0.4 off and the worst 1.4; formation energies were 0.5 eV off for Schottky and Frenkel pairs, nearly all in halides, and a like calculation of neutral oxygen vacancies was 0.8 eV off."}}, "run_times": {"this_property": ["Our DFT code, r²SCAN single point, 2 runs (4 atoms): 6 s (4×4×4 k-mesh) and 6 s (7×7×7 k-mesh) on 4 vCPUs (AMD EPYC).", "Our DFT code, r²SCAN single point with band energies, 2 runs (4 atoms, 4×4×4 k-mesh): 5 s (bands at 2 k-points) and 7 s (bands at 32 k-points) on 4 vCPUs (AMD EPYC).", "Our DFT code, HSE06 single point (4 atoms, 5×5×5 k-mesh): 11 s on 16 vCPUs (AMD EPYC).", "Our DFT code, r²SCAN single point with band energies (4 atoms, 5×5×5 k-mesh, bands at 4 k-points): 5 s on 4 vCPUs (AMD EPYC).", "Our DFT code, r²SCAN DFPT Γ-point phonons, permittivity and Born charges with their ground state (4 atoms, 6×6×6 k-mesh, further k-points of its own for the field's response): 28 s on 4 vCPUs (AMD EPYC).", "pydefect, finite-size charge corrections, 10 runs: 2 to 3 s each on 4 vCPUs, summing to 24 s.", "Its runs, timed or not, include those on the perfect crystal, and any on an element, but not those behind its hull of competing phases."]}}